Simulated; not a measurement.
{"title": "HCl breaking the Ge–Ge back bond of (*Ge)₂GeCl₂, on Ge(111), with one Cl on each top Ge atom (after 1 HCl)", "sort": "cleavage of a back bond", "process": "chemical etching, by neutral molecules or atoms in a vacuum, with no ions, light or solvent", "equation": "(*Ge)₂GeCl₂ + HCl(g) → (*Ge)GeCl₃ + *GeH", "notation": "A star marks an atom that is bound to the rest of the solid, a dot a dangling bond, and (g) one molecule or atom in the gas.", "surface": "Ge(111), with one Cl on each top Ge atom. The surface had already been through (*Ge)₃GeCl + HCl(g) → (*Ge)₂GeCl₂ + *GeH. Each earlier step gave the lowest such product that a search found, whatever its barrier.", "molecules": ["HCl, hydrogen chloride"], "series": [{"series": "A molecule breaks one of a surface atom's bonds (the etchant: HCl; the proton's relay: none; the atom's end groups: Cl₂; the atom's bonds to the solid: 2; the earlier steps: 1 × HCl; the kind of bond: one to the solid)", "what_changes": "the surface and its site, and where an atom has unlike bonds the one that breaks", "here": "Ge(111), with one Cl on each top Ge atom; site 1; (*Ge)₂GeCl₂; bond to *Ge (a back bond)"}, {"series": "A molecule breaks one of a surface atom's bonds (the etchant: HCl; the proton's relay: none; the surface: Ge(111), with one Cl on each top Ge atom; the site: 1; the atom's end groups at first: Cl; the kind of bond: one to the solid; the earlier steps' gas: HCl)", "what_changes": "the number of earlier steps on that atom", "here": "1, (*Ge)₂GeCl₂, bond to *Ge (a back bond)"}, {"series": "A molecule breaks one of a surface atom's bonds (the etchant: HX; the proton's relay: none; the surface: Ge(111), with one X on each top Ge atom; the site: 1; the bond: to *Ge (a back bond); the atom's end groups: X₂; the atom's bonds to the solid: 2; the earlier steps: 1 × HX)", "what_changes": "the halogen X", "here": "Cl"}], "method": {"slab": "The slab was cut from the bulk crystal, with 3 bilayers and an H-capped back. The lowest bilayer and its H are held. For this record DFT relaxed all but the 27 held atoms of the slab's 74 (Ge₅₄H₁₀Cl₁₀), in a periodic cell of 12.00 by 12.00 Å at 120° (1.25 nm²) that is 27.5 Å high.", "dft": "Plane-wave PAW DFT, with a cutoff of 510 eV (around which the plane waves fade out), a 2×2 mesh of k-points shifted from Γ by 0.5 and 0.5 of a step, Gaussian smearing of 0.01 eV and a dipole correction. Each gas is one molecule in a box, at the same cutoff. Structures were converged on r²SCAN+rVV10's own forces, to 0.03 eV/Å unless a doubt says otherwise, by our optimiser, in which a learned potential only chooses the next point. Each energy is then a single point with a search for lower electronic states, magnetic ones included. The values in HSE06-D3(BJ), rev-vdW-DF2 and RPBE are such single points on r²SCAN+rVV10's structures, and not those methods' own minima or saddles. RPBE has no dispersion term, so can put a state that dispersion binds, as it does a large adsorbed molecule, far too high.", "search": "Paths were searched with the potential PET-MAD (PET-MAD-S 1.6, learned from r²SCAN without spin), with D3(BJ) added. From 2 choices of reacting atoms it relaxed 143 poses with the bonds half made, tried to climb from 20 of them to saddles, and drove the bonds from 26 other starts, and found 1 path. 2 of the lowest paths were then tried in DFT. The record gives one that runs downhill from the gas if there is one, and otherwise the lowest, preferring those without side reactions. Each saddle has a negative curvature in DFT, and was followed down on both sides. A lower path, or another reaction altogether, may exist. Any barrier between the gas and the path's start wasn't searched for in DFT. Beside those counts, a second search from 40 new starts, with another learned potential, offered DFT one further path. The lowest product was also sought by a second search, from new starts.", "zero_point_terms": "They are harmonic, from the vibrations of 10 atoms at and around the reacting bonds, with all the others held.", "warnings": "The optimiser's points go through the program's interface for dynamics, which can warn of a trajectory's energy whenever the search jumps to an unrelated structure. A real change of electronic state at a given structure shows against its single point, and is then listed as a doubt."}, "known_errors": ["Where 17 saddles from the same search were set against experiments, mostly for small molecules on silicon and metals, r²SCAN+rVV10's energy from the gas was off by 0.38 eV on average (70% of their mean size), and too low in 16. Against seven measured activation energies of eliminations from silanes, halodisilanes and germanes in the gas, r²SCAN+rVV10 with zero-point terms was off by 0.18 eV on average (8%), and missed our mark on the changes between like reactions (0.28 eV off, or about 100% of their mean size). On those molecules ωB97M-V (7%) and CCSD(T) (5%) met our marks. The highest step of one atom's removal didn't predict the measured activation energies of eight whole etches of Si and SiO₂, and missed our mark. Three of those, all by halogens or their atoms, had a stage for which no path to a stable product was found, and the other five were off by 0.8 eV on average (about 80%).", "In a random 44 steps with a whole barrier, a harder search from another seed moved that by a mean 0.04 eV (3%), and lowered no highest saddle by over 0.05 eV, but in two it found only a barrier 0.3 or 0.5 eV (5 or 48%) higher. Of eight with a partial or stray path, it lowered one by 1.05 eV (75% of those barriers' mean). Of 11 with no barrier, it gave a saddle in one. ", "Energies are electronic ones, extrapolated to no smearing, with no zero-point, thermal or entropy terms and no spin–orbit coupling. They hold for this slab and coverage, and the slab's size wasn't varied for this case.", "A surface that earlier steps prepared may not be in its lowest form. "], "doubts": ["Some of these results are doubtful; see the notes after them."], "reacting_bonds": {"mechanism_searched": "The reacting Ge atom gains Cl, and the Ge atom from which it parts gains H.", "site_and_mechanism": "directly", "bonds_to_form": ["Ge46–Cl75", "Ge40–H76"], "bonds_to_break": ["Cl75–H76", "Ge46–Ge40"]}, "outcome": "One saddle was found on the path. The reacting atom loses a halogen on the way, so the path doesn't end in the named product.", "values": [{"quantity": "barrier, for a later part of the step, with further reactions", "definition": "The energy of the saddle less that of the adsorbed complex. The path itself starts 0.60 eV above the latter, and no barrier between those two was calculated. It isn't that of the equation as written, since other bonds have changed too (in the saddle, Ge37–Ge46 parted or parting).", "eV": {"r²SCAN+rVV10": 1.31, "HSE06-D3(BJ)": 1.44, "rev-vdW-DF2": 0.83, "RPBE": 0.93}, "agreement": "The slab's 3 methods with dispersion span 0.61 eV, or 47% of r²SCAN+rVV10's value.", "zero_point_term_to_add_eV": {"r²SCAN+rVV10": -0.1}}, {"quantity": "saddle's energy from the gas, for a later part of the step, with further reactions", "definition": "The energy of the saddle less that of the reactants apart. It's negative where the saddle lies below the gas's level. It isn't that of the equation as written, since other bonds have changed too (in the saddle, Ge37–Ge46 parted or parting).", "eV": {"r²SCAN+rVV10": 1.15, "HSE06-D3(BJ)": 1.26, "rev-vdW-DF2": 0.68, "RPBE": 0.97}, "agreement": "The slab's 3 methods with dispersion agree on the sign, and span 0.58 eV, or 50% of r²SCAN+rVV10's value. RPBE, without dispersion, has the same sign as r²SCAN+rVV10.", "zero_point_term_to_add_eV": {"r²SCAN+rVV10": -0.07}}, {"quantity": "reverse barrier, for a part of the step, with further reactions", "definition": "The energy of the saddle less that of the path's end. It isn't that of the equation as written, since other bonds have changed too (in the saddle, Ge37–Ge46 parted or parting; in the path's end, Ge37–Ge46 and Ge46–Cl73 parted).", "eV": {"r²SCAN+rVV10": 1.17, "HSE06-D3(BJ)": 1.2, "rev-vdW-DF2": 0.93, "RPBE": 1.52}, "agreement": "The slab's 3 methods with dispersion span 0.27 eV, or 23% of r²SCAN+rVV10's value.", "zero_point_term_to_add_eV": {"r²SCAN+rVV10": -0.08}}, {"quantity": "largest rise, with further reactions", "definition": "Each method's own largest rise from one state to a later one, between the reactants and the products, among the states that it calculated. In r²SCAN+rVV10 it's from the adsorbed complex to the saddle. It isn't that of the equation as written, since other bonds have changed too (in the saddle, Ge37–Ge46 parted or parting).", "eV": {"r²SCAN+rVV10": 1.31, "HSE06-D3(BJ)": 1.44, "rev-vdW-DF2": 0.83, "RPBE": 0.97}, "agreement": "The slab's 3 methods with dispersion span 0.61 eV, or 47% of r²SCAN+rVV10's value.", "zero_point_term_to_add_eV": {"r²SCAN+rVV10": -0.1}}, {"quantity": "adsorption energy", "definition": "The energy of the adsorbed complex less that of the reactants apart. It's negative where the gas binds, before it reacts. Only places near the reacting sites were searched.", "eV": {"r²SCAN+rVV10": -0.17, "HSE06-D3(BJ)": -0.18, "rev-vdW-DF2": -0.15, "RPBE": 0.04}, "agreement": "The slab's 3 methods with dispersion agree on the sign, and span 0.03 eV, or 18% of r²SCAN+rVV10's value. RPBE, without dispersion, has the opposite sign to r²SCAN+rVV10.", "zero_point_term_to_add_eV": {"r²SCAN+rVV10": 0.03}}, {"quantity": "reaction energy, with further reactions", "definition": "The energy of the path's end less that of the reactants apart. It's negative where the step releases energy. The product is the minimum in which this path ends, and may not be the lowest. It isn't that of the equation as written, since other bonds have changed too (in the path's end, Ge37–Ge46 and Ge46–Cl73 parted).", "eV": {"r²SCAN+rVV10": -0.02, "HSE06-D3(BJ)": 0.06, "rev-vdW-DF2": -0.25, "RPBE": -0.55}, "agreement": "The slab's 3 methods with dispersion disagree on the sign, and span 0.31 eV.", "zero_point_term_to_add_eV": {"r²SCAN+rVV10": 0.01}}, {"quantity": "reaction energy to the lowest product found", "definition": "The same equation's energy, to the lowest product of a separate search over sites and conformers, which a learned potential proposed and DFT relaxed. No path to that product was calculated. This case's series take this value. Its route or site: directly. In it Ge37 is bonded to H76, Ge47, Ge28 and Ge52; Ge46 is bonded to Cl64, Cl73, Cl75 and Ge40; Cl75 is bonded to Ge46; H76 is bonded to Ge37.", "eV": {"r²SCAN+rVV10": 0.3, "HSE06-D3(BJ)": 0.44, "rev-vdW-DF2": 0.31, "RPBE": 0.86}, "agreement": "The slab's 3 methods with dispersion agree on the sign, and span 0.14 eV, or 47% of r²SCAN+rVV10's value. RPBE, without dispersion, has the same sign as r²SCAN+rVV10."}], "notes": ["No rate is given, since the barrier or the vibrations that were calculated don't support one.", "HSE06-D3(BJ)'s values are less sure, since the program warned of the saddle (dispersion reference change)."], "states": {"about": "All of these are r²SCAN+rVV10's, unless a key names another method. An atom's number is its place in the cell, and a bonded neighbour is any atom within about 1.3 times the sum of the covalent radii, which at a saddle can be a mere contact. Energies count from the surface before the step, with any arriving gas far away. An imaginary wavenumber is from DFT's curvature along a direction that the optimiser's model gave, so its size is a lower limit. Stiff vibrations are the harmonic ones above 1300 cm⁻¹, of the atoms around the reacting bonds alone. Bader's charges are left out where their basins were doubtful, and on a slab with covalent bonds between like atoms, where their signs can mislead. Löwdin's are on another scale, and are too positive by the electrons that their orbitals miss, as their mean shows. A slab's gap and edges are those of the whole thin slab at its k-points, surface states and underside included, so they aren't the material's own. Those points omit Γ, so they can overstate even the slab's gap, and serve only to compare states. Where a molecule has no bound empty level, its LUMO is a state of its box. The dipole is the whole cell's, and is positive where its positive end is on top.", "in_order": [{"state": "the surface before the step", "is": "a minimum", "lengths_Å": {"Ge46–Ge40": 2.47}, "bonded_neighbours_Å": {"Ge40": "Ge49 2.43, Ge50 2.45, Ge46 2.47, Ge31 2.49", "Ge46": "Cl73 2.15, Cl64 2.15, Ge40 2.47, Ge37 2.47"}, "loewdin_charges_e": {"Ge40": -0.04, "Ge46": 0.55, "mean of all atoms": 0.03}, "gap_eV": {"r²SCAN+rVV10": 1.4, "HSE06-D3(BJ)": 1.78}, "band_edges_from_the_vacuum_eV": {"r²SCAN+rVV10": {"highest_filled": -6.31, "lowest_empty": -4.91}, "HSE06-D3(BJ)": {"highest_filled": -6.56, "lowest_empty": -4.78}}, "dipole_e_Å": -1.16}, {"state": "the arriving gas", "is": "a molecule of HCl", "lengths_Å": {"Cl75–H76": 1.28}, "stiff_vibrations_per_cm": [2972], "bonded_neighbours_Å": {"Cl75": "H76 1.28", "H76": "Cl75 1.28"}, "loewdin_charges_e": {"Cl75": -0.19, "H76": 0.28, "mean of all atoms": 0.05}, "homo_lumo_gap_eV": {"r²SCAN+rVV10": 7.77, "HSE06-D3(BJ)": 8.29}}, {"state": "the adsorbed complex", "is": "a minimum off the path, the lowest that was found with the gas whole, which may lie at another site", "energy_eV": -0.17, "lengths_Å": {"Cl75–H76": 1.28, "H76–Cl64": 2.48, "Cl75–Cl67": 3.58}, "stiff_vibrations_per_cm": [2877], "bonded_neighbours_Å": {"Cl64": "Ge46 2.17", "Cl67": "Ge49 2.15", "Cl75": "H76 1.28", "H76": "Cl75 1.28"}, "loewdin_charges_e": {"Cl64": -0.2, "Cl67": -0.18, "Cl75": -0.2, "H76": 0.25, "mean of all atoms": 0.03}, "gap_eV": {"r²SCAN+rVV10": 1.4, "HSE06-D3(BJ)": 1.78}, "dipole_e_Å": -1.38}, {"state": "the path's start", "is": "a minimum", "energy_eV": 0.43, "lengths_Å": {"Ge46–Cl75": 2.86, "Ge40–H76": 4.34, "Cl75–H76": 1.31, "Ge46–Ge40": 5.69}, "other_bonds_since_the_reactants": "Ge37–Cl73 and Ge46–Cl70 formed, and Ge37–Ge46 parted"}, {"state": "the saddle", "is": "a saddle", "energy_eV": 1.15, "lengths_Å": {"Ge46–Cl75": 2.46, "Ge40–H76": 1.89, "Cl75–H76": 1.53, "Ge46–Ge40": 4.94}, "angles_deg": {"H76–Cl75–Ge46": 104, "Ge40–Ge46–Cl75": 38, "Cl75–H76–Ge40": 160, "Ge46–Ge40–H76": 19}, "imaginary_wavenumber_per_cm": 409, "bonded_neighbours_Å": {"Ge40": "H76 1.89, Ge49 2.44, Ge50 2.45, Ge31 2.54", "Ge46": "Cl64 2.17, Cl75 2.46, Cl73 2.61", "Cl75": "H76 1.53, Ge46 2.46", "H76": "Cl75 1.53, Ge40 1.89"}, "loewdin_charges_e": {"Ge40": -0.15, "Ge46": 0.58, "Cl75": -0.08, "H76": 0.14, "mean of all atoms": 0.03}, "gap_eV": {"r²SCAN+rVV10": 1.17, "HSE06-D3(BJ)": 1.56}, "dipole_e_Å": -0.91, "other_bonds_since_the_reactants": "Ge37–Cl73 formed, and Ge37–Ge46 parted"}, {"state": "the path's end", "is": "a minimum", "energy_eV": -0.02, "lengths_Å": {"Ge46–Cl75": 2.2, "Ge40–H76": 1.52, "Cl75–H76": 4.67, "Ge46–Ge40": 6.39}, "stiff_vibrations_per_cm": [2180], "bonded_neighbours_Å": {"Ge40": "H76 1.52, Ge49 2.41, Ge50 2.41, Ge31 2.42", "Ge46": "Cl64 2.19, Cl75 2.20", "Cl75": "Ge46 2.20", "H76": "Ge40 1.52"}, "loewdin_charges_e": {"Ge40": 0.06, "Ge46": 0.58, "Cl75": -0.25, "H76": -0.02, "mean of all atoms": 0.03}, "gap_eV": {"r²SCAN+rVV10": 1.42, "HSE06-D3(BJ)": 1.8}, "dipole_e_Å": -1.28, "other_bonds_since_the_reactants": "Ge37–Cl73 formed, and Ge37–Ge46 and Ge46–Cl73 parted"}]}, "structures": {"about": "Positions in Å of the reacting groups and the atoms that hold them, with the vacuum along +z. The minima and saddles are r²SCAN+rVV10's. The slab is periodic in its plane, so two bonded atoms may be printed a cell apart.", "the path's start": "Ge31 6.02 8.10 11.71; Ge40 5.55 7.96 14.13; Ge46 1.81 7.79 18.42; Ge49 7.74 7.01 14.79; Ge50 6.00 10.30 14.75; Cl64 2.12 5.88 19.42; Cl70 -0.38 6.86 17.02; Cl73 2.98 7.29 16.30; Cl75 4.46 8.46 19.23; H76 4.89 9.20 18.24", "the saddle": "Ge31 5.96 8.07 11.80; Ge40 5.73 8.10 14.33; Ge46 2.75 7.71 18.25; Ge49 7.85 7.00 14.80; Ge50 6.14 10.47 14.81; Cl64 2.81 5.81 19.32; Cl70 -0.32 7.05 17.01; Cl73 2.72 6.87 15.78; Cl75 5.13 7.61 17.62; H76 5.11 7.76 16.09", "the path's end": "Ge31 6.03 8.10 11.57; Ge40 6.01 8.24 13.98; Ge46 2.43 7.33 19.20; Ge49 7.85 6.95 14.84; Ge50 6.03 10.50 14.83; Cl64 1.39 5.56 19.98; Cl70 -0.40 6.89 17.02; Cl73 2.92 7.28 15.98; Cl75 4.44 6.47 18.93; H76 4.67 7.71 14.44"}, "notes_on_the_results": {"doubts": ["The layer is crowded, with a Cl of the reacting atom 3.12 Å from another atom's, and the energies include that strain or its relief.", "The path's start lies 0.60 eV above the adsorbed complex. No path up to it was converged, so a higher saddle may lie there.", "At the path's start Ge40–Ge46 parted already. No saddle was located for that, and one may lie higher.", "By the path's start, Ge37–Ge46 parted too. The equation doesn't show that, and the energies include it.", "By the path's end, Ge46–Cl73 parted too. The equation doesn't show that, and the energies include it.", "One of the potential's lowest adsorbed complexes reacted as DFT relaxed it, by this step or another, so there may be a way with no barrier."]}, "run_times": ["search for the lowest product with the learned potential PET-MAD and D3(BJ), 2 runs (74 to 76 atoms): 176 to 217 s each on 16 vCPUs (AMD EPYC, Intel Xeon).", "r²SCAN+rVV10 relaxation, with the learned potential PET-MAD choosing the steps, 8 runs (72 to 76 atoms): 53 to 366 s each on 16 vCPUs (AMD EPYC, AMD EPYC 9755, Intel Xeon).", "r²SCAN+rVV10 single point, with a search for lower electronic states, 11 runs (72 to 76 atoms): 124 to 519 s each on 16 vCPUs (AMD EPYC, Intel Xeon).", "r²SCAN+rVV10 relaxation of a molecule in the DFT code, with the learned potential PET-MAD choosing the steps (2 atoms): 11 s on 8 vCPUs (AMD EPYC).", "r²SCAN+rVV10 single point of a molecule in the DFT code, with a search for lower electronic states (2 atoms): 14 s on 8 vCPUs (AMD EPYC).", "relaxations with the learned potential PET-MAD and D3(BJ) (74 atoms): 105 s on 8 vCPUs (AMD EPYC).", "search for the step's paths with the learned potential PET-MAD and D3(BJ) (76 atoms): 3,733 s on 16 vCPUs (AMD EPYC).", "starts for a second search with the learned potential PET-MAD and D3(BJ) (76 atoms): 213 s on 8 vCPUs (AMD EPYC).", "searches for saddles and their ends with a learned potential, and not DFT (76 atoms): 113 s on one shared H100.", "single points on a second search's paths with the learned potential PET-MAD and D3(BJ) (76 atoms): 33 s on 4 vCPUs (AMD EPYC).", "r²SCAN+rVV10 search for saddles and their ends in the DFT code, with the learned potential PET-MAD choosing the steps (76 atoms): 2,100 s on 16 vCPUs (AMD EPYC).", "first guesses at the step's saddles with the learned potential PET-MAD and D3(BJ) (76 atoms): 195 s on 16 vCPUs (Intel Xeon).", "relaxations with a learned potential, and not DFT (76 atoms): 29 s on one shared H100.", "checks of the proposed structures with the learned potential PET-MAD and D3(BJ) (76 atoms): 20 s on 8 vCPUs (AMD EPYC).", "rev-vdW-DF2 single point, with a search for lower electronic states, 2 runs (74 to 76 atoms): 128 to 159 s each on 16 vCPUs (AMD EPYC, Intel Xeon).", "RPBE single point, with a search for lower electronic states, 2 runs (74 to 76 atoms): 96 to 98 s each on 16 vCPUs (AMD EPYC).", "HSE06-D3(BJ) single point, with a search for lower electronic states, 2 runs (74 to 76 atoms): 750 to 812 s each on 16 vCPUs (AMD EPYC, Intel Xeon).", "rev-vdW-DF2 single point of a molecule in the DFT code, with a search for lower electronic states (2 atoms): 8 s on 8 vCPUs (AMD EPYC).", "RPBE single point of a molecule in the DFT code, with a search for lower electronic states (2 atoms): 5 s on 8 vCPUs (AMD EPYC).", "HSE06-D3(BJ) single point of a molecule in the DFT code, with a search for lower electronic states (2 atoms): 11 s on 8 vCPUs (AMD EPYC).", "rev-vdW-DF2 single points on 3 structures in the DFT code, with a search for lower electronic states (76 atoms): 298 s on 16 vCPUs (AMD EPYC).", "RPBE single points on 3 structures in the DFT code, with a search for lower electronic states (76 atoms): 246 s on 16 vCPUs (AMD EPYC).", "HSE06-D3(BJ) single points on 3 structures in the DFT code, with a search for lower electronic states (76 atoms): 1,867 s on 16 vCPUs (AMD EPYC).", "r²SCAN+rVV10 force constants by finite differences in the DFT code, 4 runs (74 to 76 atoms): 764 to 1,204 s each on 16 vCPUs (AMD EPYC, Intel Xeon).", "r²SCAN+rVV10 force constants by finite differences in the DFT code (2 atoms): 21 s on 8 vCPUs (AMD EPYC)."]}